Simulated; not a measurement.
{"formula": "RbSmP4O12", "space_group": "C2/c", "property": "lattice thermal conductivity", "of": {"temperature_K": 600}, "method": {"name": "the phonons' Boltzmann equation with three-phonon, four-phonon and isotope scattering, and wave-like tunnelling between branches, on forces from r²SCAN", "program": "Our DFT code, phono3py 4.13 and FourPhonon 1.3, with our own scripts for the force constants", "known_error": "In our test of r²SCAN near 300 K on 7 crystals with such strongly damped phonons, it was typically a factor of 1.4 from the measured value, and mostly too low."}, "notes": ["The conductivity is a mean over directions, for the perfect lattice as it is at 0 K, whether or not that survives to this temperature.", "The force constants were fitted to the forces in 70 randomly displaced supercells, with Born charges found by perturbation theory in our DFT code with r²SCAN.", "The strongest bonds set the cubic forces' share, which says little of a loosely held atom.", "The carriers' medians are weighted by the heat that each mode carries, and that of the free path needn't be the product of the other two. These medians follow whichever modes still carry the heat, so more scattering can raise them.", "Branches are counted from the lowest at each wavevector.", "The phonons' mesh has 150 wavevectors, and a listed mode's share of the heat is that of all its equivalent wavevectors together. The modes nearest Γ also stand for the longer waves that the mesh misses, so their shares, and those of the lowest frequencies, depend on the mesh. The four-phonon rates are sampled at random, so the lifetime and share of a mode that is scattered mostly that way can be far off.", "Tunnelling between branches is in the conductivity, and is left out of the shares of the heat and of the medians.", "The 4f levels of Sm, which scatter phonons and hold heat in a real crystal, are left out.", "Wavevectors q are in the reciprocal axes of the conventional cell.", "Our tests of these vibrations against measurement had no crystal with a partly filled 4f shell in the core.", "The remaining notes are on the crystal's structure and ground state.", "Sm is calculated as trivalent, with its 4f electrons held in the core, so their moment and levels are left out. Its PAW file is pslibrary's, regenerated with an added f projector that was set by agreement with VASP.", "Sm's empty 4f level may really lie below the conduction band, and narrow the gap.", "The gap in r²SCAN is usually too narrow, unless a real 4f level lies inside it."], "caution": "Some of these results are doubtful; see the notes after them.", "values": {"conductivity_W_per_m_K": 0.99, "conductivity_by_axis_W_per_m_K": {"a": 1.1, "b": 1.0, "c": 0.91}, "principal_conductivities_W_per_m_K": [0.88, 1.0, 1.1], "isotopically_pure_conductivity_W_per_m_K": 0.99, "conductivity_in_100_nm_grains_W_per_m_K": 0.95, "conductivity_by_axis_within_one_100_nm_grain_W_per_m_K": {"a": 1.0, "b": 0.97, "c": 0.87}, "frequency_below_which_heat_is_carried_in_100_nm_grains_cm-1": {"50%": 56, "90%": 579}, "percent_of_heat_by_the_lowest_three_branches_in_100_nm_grains": 41, "lattice_thermal_diffusivity_mm2_per_s": 0.38, "isochoric_heat_capacity_MJ_per_m3_K": 2.57, "heat_carriers": {"median_free_path_nm": 3.8, "median_speed_km_per_s": 2.2, "median_lifetime_ps": 1.8, "percent_of_heat_capacity_that_carries_half_the_heat": 0.77}, "frequency_below_which_heat_is_carried_cm-1": {"50%": 53, "90%": 534}, "percent_of_heat_by_frequency_cm-1": {"0 to 200": 78, "200 to 400": 6, "400 to 600": 7, "600 to 800": 2, "800 to 1000": 0, "1000 to 1200": 4, "over 1200": 4}, "percent_of_heat_by_branch": {"1": 13, "2": 16, "3": 16, "4": 7, "5": 9, "6": 2, "7 to 108": 37}, "modes_that_carry_the_most_heat": [{"branch": 3, "at": "q = (0, 0, 1/5)", "equivalent_wavevectors": 2, "frequency_cm-1": 33, "speed_km_per_s": 4.4, "lifetime_ps": 7.7, "percent_of_heat": 4.8}, {"branch": 3, "at": "q = (0, 1/3, 0)", "equivalent_wavevectors": 2, "frequency_cm-1": 35, "speed_km_per_s": 4.0, "lifetime_ps": 5.4, "percent_of_heat": 4.2}, {"branch": 2, "at": "q = (0, 1/3, 0)", "equivalent_wavevectors": 2, "frequency_cm-1": 29, "speed_km_per_s": 3.0, "lifetime_ps": 7.8, "percent_of_heat": 3.5}, {"branch": 1, "at": "q = (0, 1/3, 1/5)", "equivalent_wavevectors": 4, "frequency_cm-1": 26, "speed_km_per_s": 2.3, "lifetime_ps": 8.2, "percent_of_heat": 3.2}, {"branch": 5, "at": "q = (0, 1/3, 1/5)", "equivalent_wavevectors": 4, "frequency_cm-1": 53, "speed_km_per_s": 4.0, "lifetime_ps": 2.6, "percent_of_heat": 3.0}, {"branch": 2, "at": "q = (1/5, 0, 0)", "equivalent_wavevectors": 2, "frequency_cm-1": 27, "speed_km_per_s": 3.0, "lifetime_ps": 7.3, "percent_of_heat": 3.0}, {"branch": 2, "at": "q = (1/5, 0, −1/5)", "equivalent_wavevectors": 2, "frequency_cm-1": 25, "speed_km_per_s": 2.6, "lifetime_ps": 9.4, "percent_of_heat": 2.8}, {"branch": 1, "at": "q = (1/5, 0, 0)", "equivalent_wavevectors": 2, "frequency_cm-1": 27, "speed_km_per_s": 2.9, "lifetime_ps": 5.4, "percent_of_heat": 2.0}], "heat_capacity_weighted_anharmonic_linewidth_percent_of_frequency": 6.2, "that_linewidth_without_four_phonon_scattering_percent": 3.8, "cubic_forces_at_classical_thermal_displacements_percent_of_harmonic": 18, "four_phonon_percent_of_heat_carrying_phonons_scattering": 28, "tunnelling_percent_of_conductivity": 51}, "structure": {"cell": {"a": 7.867, "b": 12.746, "c": 10.599, "beta": 111.23}, "sites": [["Rb", "4e", 0, 0.1869, 0.25], ["Sm", "4e", 0, 0.8784, 0.25], ["P", "8f", 0.0391, 0.3337, 0.9909], ["P", "8f", 0.2181, 0.4766, 0.4407], ["O", "8f", 0.0608, 0.2517, 0.6087], ["O", "8f", 0.0668, 0.4322, 0.908], ["O", "8f", 0.1009, 0.3741, 0.4405], ["O", "8f", 0.1454, 0.0072, 0.4203], ["O", "8f", 0.2081, 0.3045, 0.1057], ["O", "8f", 0.2236, 0.0337, 0.6767]], "relaxed_in": "r²SCAN", "starting_structure": "a measured one from the Crystallography Open Database"}, "ground_state": {"method": "r²SCAN", "program": "our DFT code", "energy_above_hull_meV_per_atom": 0, "magnetic_order_without_4f_moments": "none"}, "notes_on_the_results": {"notes": ["The direction of the lowest principal value lies 2° from the normal to a and b.", "The conductivity would be 25% higher without four-phonon scattering, and unchanged in the relaxation-time approximation.", "Our own correction for the longest sound waves, which phono3py's mesh samples poorly, gives 8% of the conductivity.", "The grains' walls are taken to scatter every phonon. The conductivity in grains includes 0.51 W/(m K) of tunnelling, which was calculated again with the walls' scattering added to the modes' widths. The values by axis within one grain include tunnelling.", "Tunnelling isn't calculated again for the mean values without four-phonon scattering and with one isotope of each element, but is held at 0.51 W/(m K).", "By the fitted force constants, the lowest optical mode at Γ is 41 cm⁻¹, moving the atoms mostly along a, with 85% of its kinetic energy on Rb; and the lowest mode of the waves that double the cell, at q = (0, 0, 1/2), is 32 cm⁻¹, with 65% of its kinetic energy on Rb and 18% on O. Under 40 cm⁻¹ the fit can be off by tens of cm⁻¹, and can hide a weak instability. A mode can be low because its atoms are heavy, so these shares needn't show which atom is held most loosely.", "At 600 K its phonons are strongly damped. Heat then also shifts their frequencies, which is left out, and can change the value by a third or more.", "A separate calculation of its harmonic spectrum, by frozen waves, found no imaginary mode at its own wavevectors."]}, "run_times": {"this_property": ["Drawing of randomly displaced supercells: 5 s on 4 vCPUs (AMD EPYC).", "Our DFT code, r²SCAN single point, 72 runs: from 9 s (144 atoms, 1 k-point) to 45 s (180 atoms, 4 k-points) on 16 vCPUs, summing to 23 min.", "Our DFT code, r²SCAN single point, 2 runs (108 atoms, 1 k-point): 19 to 22 s each on 4 vCPUs (AMD EPYC).", "Our DFT code, r²SCAN DFPT permittivity and Born charges with their ground state (36 atoms, 3×3×3 k-mesh): 3.7 min on 16 vCPUs (AMD EPYC).", "phono3py and FourPhonon, phonon Boltzmann transport with three-phonon scattering and randomly sampled four-phonon processes, after a fit of force constants to given forces (36 atoms, 150 three-phonon q-points): 12 min on 16 vCPUs (Intel Xeon).", "Together these used 10 vCPU-hours."]}}